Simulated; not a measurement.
{"material": "amorphous Al₇₈Si₂₂ oxide", "family": "amorphous high-κ oxides", "design": {"base": "Al", "second": "Si", "second_percent": 22, "third": null, "third_percent": 0, "fourth": null, "fourth_percent": 0, "nitrogen": 0}, "nominal_atomic_percent": {"Al": 29.89, "O": 61.69, "Si": 8.43}, "method": "One cell of this glass, which learned potentials quenched from the melt and DFT then relaxed. One cell's values scatter about the glass's. Springs kept the hot anions from pairing. So fast a quench leaves more disorder than a real glass has, and the composition may really crystallise or unmix. VASP then calculated the cells in r²SCAN+rVV10 at one k-point, without spin. A cell counts as relaxed if no force is over 0.15 eV/Å. A learned potential proposes how the ions follow a strain or a field, and directions in which it slides are pinned. That can leave one cell's modulus a fifth too high. The moduli are Voigt's averages, an upper bound. Neighbours are counted within 1.32 times the cation's usual distance to its three nearest anions, and their means are over the cations. The mean bond length averages each kind of bond's median. The formation energy is from the elements' crystals and molecules, whose runs had their own cutoff and k-meshes, with no correction. The electrons' responses are plain r²SCAN's. The spectrum is of independent electrons on a finer mesh, with the empty bands raised by HSE06's shift. Tauc's line is fitted where α is 30,000 to 200,000 per cm, and no gap is given where it ends well below the cells' lowest transitions. The index is at 633 nm, from ε∞ in a finite field, with that spectrum's dispersion.", "check_against_measurements": {"summary": "Against measurements on dense films and bulk glasses of oxides and oxynitrides, this method's mean error, and its root-mean-square error in a change, were: density 1% low and 5% (45 cases); Young's modulus 18% low and 21% (29 cases); index 1% high and 3% (34 cases); dielectric constant κ 3% low and 37% (76 cases); Tauc gap 13% low and 23% (31 cases, and 1 with no value). Over amorphous materials of all sorts, they were 1% high and 2% for 50 bond lengths, and 1% high and 13% for 53 coordination numbers. No formation energy or thermal conductivity was compared.", "properties": {"density": {"bar": "met", "least_change_taken_as_resolved": "12%"}, "Young's modulus": {"bar": "missed, with an error in a change of 21% (23% among films), against a bar of 11% and 64% for predicting no change", "least_change_taken_as_resolved": "26%"}, "refractive index": {"bar": "missed, with an error in a change of 4.1% among films, against a bar of 3.5% and 19% for predicting no change", "least_change_taken_as_resolved": "7%"}, "dielectric constant κ": {"bar": "missed, with an error in a change of 37% (45% among films), against a bar of 15% and 90% for predicting no change", "least_change_taken_as_resolved": "57%"}, "Tauc gap": {"bar": "missed, with an error in a change of 23%, against a bar of 9% and 39% for predicting no change", "least_change_taken_as_resolved": "26%"}, "mean bond length": {"bar": "missed, with an error in a change of 2.7% among films, against a bar of 2% and 22% for predicting no change", "least_change_taken_as_resolved": "4%"}, "mean coordination number": {"bar": "missed, with an error in a change of 13% (15% among films), against a bar of 10% and 69% for predicting no change", "least_change_taken_as_resolved": "17%"}}}, "atoms_in_the_cell": {"Al": 30, "O": 61, "Si": 8}, "density_g_per_cm3": 3.016, "youngs_modulus_gpa": 111.129, "mean_coordination": 4.368, "mean_bond_length_angstrom": 1.771, "formation_energy_ev_per_atom": -3.15, "static_dielectric_constant": 7.47, "refractive_index": 1.642, "tauc_gap_ev": 5.837, "bulk_modulus_gpa": 98.05, "shear_modulus_gpa": 42.38, "electronic_dielectric_constant": 2.66, "hse06_gap_between_levels_at_gamma_ev": 5.564, "failures": [], "structure_from_the_learned_potential": {"cubic_cell_side_angstrom": 10.34, "positions_angstrom": {"Al": [[4.906, 7.242, 6.496], [5.724, 2.633, 6.332], [5.356, 4.236, 9.872], [9.702, 5.139, 5.857], [2.34, 3.281, 9.719], [5.413, 8.816, 2.224], [0.627, 9.998, 0.997], [8.232, 8.24, 2.525], [8.934, 6.773, 10.209], [3.951, 0.67, 4.318], [1.763, 5.195, 3.54], [7.765, 7.92, 7.869], [7.867, 4.805, 7.907], [0.379, 8.078, 3.459], [6.559, 2.119, 3.889], [9.385, 3.806, 0.505], [3.215, 6.105, 9.025], [9.815, 2.757, 3.637], [6.521, 8.893, 5.075], [0.004, 8.453, 6.544], [4.201, 6.39, 1.721], [4.289, 3.675, 2.249], [8.785, 5.228, 2.754], [0.008, 3.01, 8.289], [0.082, 10.153, 8.596], [3.255, 8.093, 4.421], [1.367, 0.184, 5.551], [5.18, 8.269, 9.448], [5.37, 1.031, 1.419], [7.773, 9.689, 10.267]], "O": [[9.54, 4.227, 7.344], [2.622, 1.362, 6.04], [9.301, 7.015, 3.209], [2.855, 3.048, 1.139], [5.888, 2.527, 10.052], [0.308, 7.02, 10.061], [4.121, 7.712, 2.924], [8.204, 8.063, 0.813], [0.043, 1.209, 4.668], [4.546, 7.035, 8.309], [9.299, 9.666, 2.842], [7.937, 9.903, 5.223], [5.706, 2.523, 2.398], [6.336, 4.928, 8.686], [7.543, 0.714, 9.198], [0.201, 6.745, 6.246], [10.175, 1.372, 7.956], [7.877, 5.438, 6.096], [0.934, 5.69, 1.986], [1.644, 10.08, 9.82], [4.14, 9.55, 8.9], [6.693, 7.867, 6.528], [8.242, 1.616, 3.786], [0.04, 9.13, 4.913], [6.734, 8.355, 3.374], [4.239, 3.146, 6.962], [1.74, 7.106, 3.961], [5.357, 5.872, 5.479], [1.17, 3.336, 3.196], [5.475, 1.315, 5.131], [9.094, 3.37, 2.133], [6.995, 2.662, 7.496], [1.914, 5.982, 7.943], [4.774, 8.727, 5.334], [1.734, 3.324, 7.824], [9.231, 8.88, 7.786], [1.186, 9.599, 7.11], [3.078, 7.13, 6.003], [3.073, 1.691, 8.844], [2.579, 9.802, 4.412], [8.423, 6.43, 8.56], [8.72, 5.401, 0.906], [3.635, 4.441, 9.395], [1.527, 4.908, 5.377], [6.438, 3.556, 4.969], [0.574, 3.465, 10.002], [5.089, 4.892, 1.16], [6.834, 8.627, 9.121], [3.825, 0.619, 0.726], [1.064, 8.401, 1.768], [2.811, 6.657, 0.411], [5.167, 7.705, 0.777], [6.522, 10.059, 1.16], [7.159, 5.464, 3.432], [1.126, 1.043, 1.942], [4.946, 0.032, 2.973], [3.357, 2.1, 3.352], [9.502, 4.413, 4.291], [8.435, 3.263, 9.443], [9.594, 10.016, 10.256], [3.455, 5.068, 2.969]], "Si": [[1.821, 6.16, 6.37], [2.898, 2.362, 7.261], [1.265, 6.9, 0.974], [7.184, 2.214, 9.058], [3.207, 0.231, 9.652], [9.081, 0.184, 4.278], [6.696, 5.211, 4.943], [2.066, 2.253, 2.373]]}}, "structure_relaxed_by_dft": {"cubic_cell_side_angstrom": 10.344, "positions_angstrom": {"Al": [[4.918, 7.268, 6.525], [5.769, 2.543, 6.479], [5.294, 4.278, 9.61], [9.712, 5.157, 5.814], [2.294, 3.305, 9.676], [5.441, 8.767, 2.271], [0.655, 9.96, 0.962], [8.236, 8.222, 2.61], [8.903, 6.805, 10.297], [3.933, 0.644, 4.375], [1.856, 5.146, 3.508], [7.742, 8.049, 7.932], [7.921, 4.918, 7.928], [0.446, 7.973, 3.474], [6.534, 2.222, 3.959], [9.319, 3.797, 0.454], [3.184, 6.191, 9.01], [9.855, 2.751, 3.597], [6.519, 8.921, 5.117], [10.34, 8.438, 6.478], [4.229, 6.41, 1.648], [4.372, 3.728, 2.018], [8.782, 5.18, 2.763], [10.33, 3.007, 8.23], [0.115, 10.107, 8.57], [3.302, 8.069, 4.416], [1.353, 0.134, 5.484], [5.234, 8.379, 9.465], [5.315, 0.948, 1.59], [7.834, 9.762, 0.117]], "O": [[9.535, 4.259, 7.309], [2.605, 1.321, 6.008], [9.319, 6.981, 3.237], [2.863, 3.047, 1.081], [5.763, 2.626, 9.989], [0.272, 6.97, 10.072], [4.155, 7.66, 2.92], [8.145, 8.058, 0.897], [0.029, 1.187, 4.62], [4.598, 7.075, 8.364], [9.199, 9.721, 2.806], [7.956, 9.911, 5.231], [5.686, 2.534, 2.419], [6.237, 4.687, 8.227], [7.848, 1.108, 10.042], [0.229, 6.73, 6.183], [10.119, 1.351, 8.035], [7.941, 5.569, 6.083], [0.969, 5.674, 1.992], [1.686, 10.045, 9.804], [4.175, 9.617, 8.865], [6.667, 7.936, 6.606], [8.209, 1.678, 3.803], [0.081, 9.085, 4.843], [6.738, 8.292, 3.453], [4.234, 3.094, 6.97], [1.822, 7.036, 3.956], [5.38, 5.922, 5.48], [1.212, 3.323, 3.167], [5.453, 1.353, 5.133], [9.124, 3.347, 2.096], [6.906, 1.982, 7.633], [1.892, 6.036, 7.921], [4.775, 8.746, 5.354], [1.696, 3.308, 7.753], [9.252, 8.864, 7.735], [1.168, 9.598, 7.069], [3.112, 7.136, 6.019], [3.012, 1.705, 8.843], [2.584, 9.747, 4.403], [8.229, 6.515, 8.696], [8.704, 5.401, 0.94], [3.551, 4.498, 9.311], [1.602, 4.88, 5.348], [6.532, 3.553, 5.18], [0.513, 3.474, 9.945], [5.126, 4.965, 0.933], [6.876, 8.921, 9.145], [3.834, 0.619, 0.738], [1.053, 8.374, 1.781], [2.802, 6.705, 0.388], [5.182, 7.737, 0.754], [6.464, 9.998, 1.264], [7.152, 5.344, 3.457], [1.091, 1.054, 1.856], [4.921, 10.296, 3.058], [3.322, 1.963, 3.317], [9.531, 4.385, 4.279], [8.301, 3.505, 9.333], [9.662, 9.791, 10.198], [3.533, 5.043, 2.847]], "Si": [[1.853, 6.15, 6.333], [2.875, 2.337, 7.229], [1.257, 6.88, 0.968], [7.156, 2.23, 9.204], [3.226, 0.26, 9.654], [9.017, 0.235, 4.223], [6.718, 5.214, 5.004], [2.086, 2.221, 2.329]]}}, "run_times": ["melt and quench on the learned potential PET-MAD-S 1.6, 6 runs (99 to 102 atoms): 2,827 to 8,168 s each on 4 vCPUs (AMD EPYC, Intel Xeon).", "r²SCAN+rVV10 relaxation in VASP, 6 runs (99 to 102 atoms): 148 to 324 s each on 16 vCPUs (AMD EPYC, Intel Xeon).", "r²SCAN response to a field in VASP, 4 runs (99 to 102 atoms): 338 to 561 s each on 16 vCPUs (Intel Xeon).", "r²SCAN+rVV10 force constants in VASP, 4 runs (99 to 102 atoms): 400 to 535 s each on 16 vCPUs (AMD EPYC, Intel Xeon).", "r²SCAN+rVV10 elastic constants in VASP, with no result: 936 s on 16 vCPUs (AMD EPYC).", "HSE06 levels in VASP, 4 runs (99 to 102 atoms): 76 to 144 s each on 16 vCPUs (AMD EPYC, Intel Xeon).", "r²SCAN optical spectrum in VASP, 4 runs (99 to 102 atoms): 220 to 470 s each on 16 vCPUs (AMD EPYC, Intel Xeon).", "r²SCAN+rVV10 elastic constants in VASP, 5 runs (99 to 102 atoms): 489 to 933 s each on 16 vCPUs (AMD EPYC, Intel Xeon)."]}